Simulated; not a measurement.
{"series": "Exchange of hydroxide, oxide or water for L, with a charge of 0, to give W(V) with 1 × L, at a net charge of 0", "what_changes": "the ligand L", "about": "These values are gathered from the members' own records, and the series may have further members that aren't given here. A pair of members is compared in the methods that have both. The methods disagree on it if two put it in opposite orders, each by more than any stated margin, and it's otherwise too close to tell if one is within that margin. Signs are counted likewise. A percentage is null where the mean size is within the margin. Agreement between methods doesn't show that they're right.", "quantities": [{"quantity": "log₁₀ K of exchange, with 12 outer waters", "methods_and_checks": ["Single points in def2-TZVPD and SMD water, with any CCSD(T) in a local approximation (DLPNO) and near its basis limit, on B3LYP-D4's structures and vibrations of the lowest forms that a learned potential proposed, at 25 °C. Any CCSD(T) has ωB97M-V's outer waters. All methods share their arrangements, which scatter by about 6 kJ/mol a solute, so small differences between members may be chance. We found too few measured constants of this sort to check it. As a rough guide, this is the check of our binding constants. Against 553 binding constants that were measured, or follow from measured constants, ωB97M-V's values with 12 outer waters were 2.5 powers of ten off on average (50% of their mean size), with a mean error of +1.8."], "members": [{"member": "L-tartrate, as C₄H₆O₆", "note": "[WO(OH)₃(H₂O)₂] + C₄H₆O₆ ⇌ [WO(C₄H₄O₆)(OH)(H₂O)] + 3 H₂O.", "ωB97M-V": 3.5, "PBE0-D3(BJ)": 6.8, "r²SCAN-D4": 4.2}, {"member": "acetate, as C₂H₄O₂", "note": "[WO(OH)₃(H₂O)₂] + C₂H₄O₂ ⇌ [WO(C₂H₃O₂)(OH)₂(H₂O)₂] + H₂O.", "ωB97M-V": 3.3, "PBE0-D3(BJ)": 2.8, "r²SCAN-D4": 2.0}, {"member": "catecholate, as C₆H₆O₂", "note": "[WO(OH)₃(H₂O)₂] + C₆H₆O₂ ⇌ [WO(C₆H₄O₂)(OH)(H₂O)₂] + 2 H₂O.", "ωB97M-V": 5.0, "PBE0-D3(BJ)": 7.4, "r²SCAN-D4": 6.0}, {"member": "citrate, as C₆H₈O₇", "note": "[WO(OH)₃(H₂O)₂] + C₆H₈O₇ ⇌ [WO(C₆H₆O₇)(OH)(H₂O)] + 3 H₂O.", "ωB97M-V": 2.4, "PBE0-D3(BJ)": 6.1, "r²SCAN-D4": 3.4}, {"member": "fluoride, as HF", "note": "[WO(OH)₃(H₂O)₂] + HF ⇌ [WOF(OH)₂(H₂O)₂] + H₂O.", "ωB97M-V": 4.7, "PBE0-D3(BJ)": 4.3, "r²SCAN-D4": 3.4}, {"member": "glycinate, as C₂H₅NO₂", "note": "[WO(OH)₃(H₂O)₂] + C₂H₅NO₂ ⇌ [WO(C₂H₄NO₂)(OH)₂(H₂O)] + 2 H₂O.", "ωB97M-V": 1.7, "PBE0-D3(BJ)": 2.1, "r²SCAN-D4": 0.4}, {"member": "malonate, as C₃H₄O₄", "note": "[WO(OH)₃(H₂O)₂] + C₃H₄O₄ ⇌ [WO(C₃H₂O₄)(OH)(H₂O)₂] + 2 H₂O.", "ωB97M-V": 5.9, "PBE0-D3(BJ)": 6.8, "r²SCAN-D4": 5.0}, {"member": "oxalate, as C₂H₂O₄", "note": "[WO(OH)₃(H₂O)₂] + C₂H₂O₄ ⇌ [WO(C₂O₄)(OH)(H₂O)₂] + 2 H₂O.", "ωB97M-V": 6.0, "PBE0-D3(BJ)": 7.0, "r²SCAN-D4": 5.2}, {"member": "phosphate, as H₃PO₄", "note": "[WO(OH)₃(H₂O)₂] + H₃PO₄ ⇌ [WO(H₂PO₄)(OH)₂(H₂O)₂] + H₂O. Its record lists a doubt.", "ωB97M-V": 3.4, "PBE0-D3(BJ)": 2.5, "r²SCAN-D4": 1.1}, {"member": "silicate, as H₄SiO₄", "note": "[WO(OH)₃(H₂O)₂] + H₄SiO₄ ⇌ [WO(H₃SiO₄)(OH)₂(H₂O)₂] + H₂O.", "ωB97M-V": 1.3, "PBE0-D3(BJ)": 2.2, "r²SCAN-D4": 0.3}], "agreement": {"margin": 0.5, "all methods": {"on_each_member's_sign": {"agree": 8, "disagree": 0, "too_close_to_tell": 2}, "on_each_pair's_order": {"agree": 29, "disagree": 6, "too_close_to_tell": 10}}, "PBE0-D3(BJ) against ωB97M-V": {"on_each_member's_sign": {"agree": 10, "disagree": 0}, "on_each_pair's_order": {"agree": 29, "disagree": 5, "too_close_to_tell": 11}, "mean_difference": 1.08, "mean_absolute_difference_as_percent_of_the_mean_size": 38.7, "mean_absolute_difference_in_changes_between_members_as_percent_of_their_mean_size": 94.2}, "r²SCAN-D4 against ωB97M-V": {"on_each_member's_sign": {"agree": 8, "disagree": 0, "too_close_to_tell": 2}, "on_each_pair's_order": {"agree": 33, "disagree": 5, "too_close_to_tell": 7}, "mean_difference": -0.62, "mean_absolute_difference_as_percent_of_the_mean_size": 31.2, "mean_absolute_difference_in_changes_between_members_as_percent_of_their_mean_size": 64.5}}}, {"quantity": "log₁₀ K of exchange, with no outer waters", "methods_and_checks": ["Single points in def2-TZVPD and SMD water, with any CCSD(T) in a local approximation (DLPNO) and near its basis limit, on B3LYP-D4's structures and vibrations of the lowest forms that a learned potential proposed, at 25 °C. Each species' form was chosen by ωB97M-V, allowing for outer waters, and so needn't be its lowest without them, or in another method. We found too few measured constants of this sort to check it. As a rough guide, this is the check of our binding constants. Against 553 binding constants that were measured, or follow from measured constants, ωB97M-V's values with no outer waters were 9.3 powers of ten off on average (185% of their mean size), with a mean error of +9.3."], "members": [{"member": "L-tartrate, as C₄H₆O₆", "note": "[WO(OH)₃(H₂O)₂] + C₄H₆O₆ ⇌ [WO(C₄H₄O₆)(OH)(H₂O)] + 3 H₂O.", "ωB97M-V": 5.4, "PBE0-D3(BJ)": 6.9, "r²SCAN-D4": 5.4, "LC-ωPBE-D3(BJ)": 6.8}, {"member": "acetate, as C₂H₄O₂", "note": "[WO(OH)₃(H₂O)₂] + C₂H₄O₂ ⇌ [WO(C₂H₃O₂)(OH)₂(H₂O)₂] + H₂O.", "ωB97M-V": 2.9, "PBE0-D3(BJ)": 3.5, "r²SCAN-D4": 3.4, "LC-ωPBE-D3(BJ)": 3.3}, {"member": "catecholate, as C₆H₆O₂", "note": "[WO(OH)₃(H₂O)₂] + C₆H₆O₂ ⇌ [WO(C₆H₄O₂)(OH)(H₂O)₂] + 2 H₂O.", "ωB97M-V": 5.4, "PBE0-D3(BJ)": 6.0, "r²SCAN-D4": 5.7, "LC-ωPBE-D3(BJ)": 6.0}, {"member": "citrate, as C₆H₈O₇", "note": "[WO(OH)₃(H₂O)₂] + C₆H₈O₇ ⇌ [WO(C₆H₆O₇)(OH)(H₂O)] + 3 H₂O.", "ωB97M-V": 7.7, "PBE0-D3(BJ)": 9.2, "r²SCAN-D4": 7.9, "LC-ωPBE-D3(BJ)": 9.9}, {"member": "fluoride, as HF", "note": "[WO(OH)₃(H₂O)₂] + HF ⇌ [WOF(OH)₂(H₂O)₂] + H₂O.", "ωB97M-V": 7.9, "PBE0-D3(BJ)": 7.5, "r²SCAN-D4": 8.2, "LC-ωPBE-D3(BJ)": 8.2}, {"member": "glycinate, as C₂H₅NO₂", "note": "[WO(OH)₃(H₂O)₂] + C₂H₅NO₂ ⇌ [WO(C₂H₄NO₂)(OH)₂(H₂O)] + 2 H₂O.", "ωB97M-V": 5.9, "PBE0-D3(BJ)": 6.4, "r²SCAN-D4": 5.0, "LC-ωPBE-D3(BJ)": 6.8}, {"member": "malonate, as C₃H₄O₄", "note": "[WO(OH)₃(H₂O)₂] + C₃H₄O₄ ⇌ [WO(C₃H₂O₄)(OH)(H₂O)₂] + 2 H₂O.", "ωB97M-V": 6.3, "PBE0-D3(BJ)": 6.8, "r²SCAN-D4": 6.1, "LC-ωPBE-D3(BJ)": 7.3}, {"member": "oxalate, as C₂H₂O₄", "note": "[WO(OH)₃(H₂O)₂] + C₂H₂O₄ ⇌ [WO(C₂O₄)(OH)(H₂O)₂] + 2 H₂O.", "ωB97M-V": 10.0, "PBE0-D3(BJ)": 10.1, "r²SCAN-D4": 9.5, "LC-ωPBE-D3(BJ)": 10.7}, {"member": "phosphate, as H₃PO₄", "note": "[WO(OH)₃(H₂O)₂] + H₃PO₄ ⇌ [WO(H₂PO₄)(OH)₂(H₂O)₂] + H₂O. Its record lists a doubt.", "ωB97M-V": 6.9, "PBE0-D3(BJ)": 7.4, "r²SCAN-D4": 6.9, "LC-ωPBE-D3(BJ)": 7.6}, {"member": "silicate, as H₄SiO₄", "note": "[WO(OH)₃(H₂O)₂] + H₄SiO₄ ⇌ [WO(H₃SiO₄)(OH)₂(H₂O)₂] + H₂O.", "ωB97M-V": 1.7, "PBE0-D3(BJ)": 2.1, "r²SCAN-D4": 1.7, "LC-ωPBE-D3(BJ)": 2.1}], "agreement": {"margin": 0.5, "all methods": {"on_each_member's_sign": {"agree": 10, "disagree": 0}, "on_each_pair's_order": {"agree": 35, "disagree": 1, "too_close_to_tell": 9}}, "PBE0-D3(BJ) against ωB97M-V": {"on_each_member's_sign": {"agree": 10, "disagree": 0}, "on_each_pair's_order": {"agree": 37, "disagree": 0, "too_close_to_tell": 8}, "mean_difference": 0.58, "mean_absolute_difference_as_percent_of_the_mean_size": 11.0, "mean_absolute_difference_in_changes_between_members_as_percent_of_their_mean_size": 22.4}, "r²SCAN-D4 against ωB97M-V": {"on_each_member's_sign": {"agree": 10, "disagree": 0}, "on_each_pair's_order": {"agree": 39, "disagree": 0, "too_close_to_tell": 6}, "mean_difference": -0.03, "mean_absolute_difference_as_percent_of_the_mean_size": 4.8, "mean_absolute_difference_in_changes_between_members_as_percent_of_their_mean_size": 16.9}, "LC-ωPBE-D3(BJ) against ωB97M-V": {"on_each_member's_sign": {"agree": 10, "disagree": 0}, "on_each_pair's_order": {"agree": 38, "disagree": 0, "too_close_to_tell": 7}, "mean_difference": 0.86, "mean_absolute_difference_as_percent_of_the_mean_size": 14.3, "mean_absolute_difference_in_changes_between_members_as_percent_of_their_mean_size": 22.2}}}, {"quantity": "the product's shortest bond from the centre to that ligand, in Å", "methods_and_checks": ["B3LYP-D4 in C-PCM water, with no outer waters. Each species' form was chosen by ωB97M-V, allowing for outer waters, and so needn't be its lowest without them, or in another method."], "members": [{"member": "L-tartrate, as C₄H₆O₆", "note": "In [WO(C₄H₄O₆)(OH)(H₂O)].", "B3LYP-D4": 1.949}, {"member": "acetate, as C₂H₄O₂", "note": "In [WO(C₂H₃O₂)(OH)₂(H₂O)₂].", "B3LYP-D4": 2.088}, {"member": "catecholate, as C₆H₆O₂", "note": "In [WO(C₆H₄O₂)(OH)(H₂O)₂].", "B3LYP-D4": 1.978}, {"member": "citrate, as C₆H₈O₇", "note": "In [WO(C₆H₆O₇)(OH)(H₂O)].", "B3LYP-D4": 1.999}, {"member": "fluoride, as HF", "note": "In [WOF(OH)₂(H₂O)₂].", "B3LYP-D4": 1.982}, {"member": "glycinate, as C₂H₅NO₂", "note": "In [WO(C₂H₄NO₂)(OH)₂(H₂O)].", "B3LYP-D4": 2.082}, {"member": "malonate, as C₃H₄O₄", "note": "In [WO(C₃H₂O₄)(OH)(H₂O)₂].", "B3LYP-D4": 2.005}, {"member": "oxalate, as C₂H₂O₄", "note": "In [WO(C₂O₄)(OH)(H₂O)₂].", "B3LYP-D4": 2.027}, {"member": "phosphate, as H₃PO₄", "note": "In [WO(H₂PO₄)(OH)₂(H₂O)₂].", "B3LYP-D4": 2.066}, {"member": "silicate, as H₄SiO₄", "note": "In [WO(H₃SiO₄)(OH)₂(H₂O)₂].", "B3LYP-D4": 2.024}]}]}